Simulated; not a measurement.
{"formula": "PdSe2", "space_group": "Pbca", "property": "dilute substitutional solute", "of": {"solute": "Mn"}, "method": {"name": "r²SCAN+rVV10 supercell, relaxed in a fixed cell and corrected for its strain", "program": "dft", "known_error": "In pure non-magnetic metals, plain r²SCAN missed 22 measured heats of solution by 0.13 eV on average and up to 0.5, 32 changes of volume by 0.6 Å³ and up to 3.8, with transition metals' the worst, and 18 bindings with a vacancy by 0.07 eV and up to 0.2, and all three heats at saturation were 0.3 to 0.7 eV too high; no compound was checked."}, "notes": ["One atom of Mn took the place of one of Pd or Se in a supercell of 48 atoms that repeats every 11.3 Å, and the atoms were relaxed in the fixed cell. Each of two unlike sites was calculated.", "No site between the atoms was calculated. Each relaxation kept its starting symmetry, so a lower form with less would have been missed. Zero-point motion and the entropy of vibrations are left out.", "The remaining notes are on the crystal's structure and ground state.", "A real form can lie above another if it is made at high pressure or temperature. DFT can also misrank two forms, as r²SCAN puts rutile above anatase, and hcp Co above bcc."], "caution": "Some of these results are doubtful; see the notes after them.", "values": {"replaces": "Pd", "heat_of_solution_from_its_element_eV": -1.13, "chemical_potential_of_the_replaced_atom_for_that_heat_from_its_element_eV": -0.94, "heat_of_solution_at_saturation_eV": 0.93, "change_of_volume_Å3_per_solute_atom": 2.2, "solute_moment_μB": 4.2}, "structure": {"cell": {"a": 5.772, "b": 5.899, "c": 7.706}, "sites": [["Pd", "4a", 0, 0, 0], ["Se", "8c", 0.1116, 0.1186, 0.4063]], "relaxed_in": "r²SCAN+rVV10", "starting_structure": "a measured one from the Crystallography Open Database"}, "ground_state": {"method": "r²SCAN+rVV10", "program": "dft", "energy_above_hull_meV_per_atom": 9, "magnetic_order": "none"}, "notes_on_the_results": {"notes": ["Its heat of solution on Pd is −1.13 eV, counted from antiferromagnetic δ-Mn (space group Im-3m, lower in r²SCAN+rVV10 than its usual form), so dissolving it gives off heat. That is for the growth of the host that favours the solute most, with a chemical potential, counted from the element at 0 K, of −0.94 eV for Pd, in equilibrium with elemental Se. It would be 0.92 eV on Se, in the growth that favours each. At saturation the heat on Pd is 0.93 eV, with chemical potentials, counted from the elements at 0 K, of −1.68 eV for Mn and −0.57 eV for Pd, in equilibrium with solid MnSe₂ from our own calculations. The higher that is, the less dissolves.", "Relaxing moves the nearest atoms: 4 Se by 0.12 Å outwards on average. By the cell's stress and the host's bulk modulus, each atom of Mn would swell the crystal by 2.2 Å³, or 10% of a mean atom's volume. The Mn has a moment of 4.24 μB. A real solute's may fluctuate or be screened, which this calculation can't show, and its size and heat depend on it.", "The whole cell has a net moment of 4.9 μB.", "Only the neutral solute was calculated. The host's bands only touch or overlap slightly, so the real crystal may have a gap, and a charged solute may then cost less.", "The remaining notes are on the crystal's structure and ground state.", "The crystal lies 9 meV per atom above another structure of this formula, one built by analogy with a form of PtSe₂, in space group P-3m1.", "The ground state's bands, in r²SCAN+rVV10, touch or overlap only slightly, and that functional can close a real gap."]}, "run_times": {"this_property": ["Choice of a supercell: 2 s on 16 vCPUs (Intel Xeon).", "r²SCAN+rVV10 single point, 7 runs: from 14 s (12 atoms, 500 k-points) to 6.5 min (48 atoms, 5×5×5 k-mesh, spin-polarised) on 16 vCPUs (AMD EPYC), summing to 14 min.", "r²SCAN+rVV10 relaxation in a fixed cell, 6 runs (48 atoms, 16 k-points): from 44 s (5 steps) to 3.9 min (7 steps) on 16 vCPUs, summing to 14 min.", "Together these used 7.5 vCPU-hours.", "Its runs, timed or not, include those on the perfect crystal, but not any shared ones behind its elements' energies and its competing phases."]}}